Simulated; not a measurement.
{"formula": "Fr4NpF10", "space_group": "I4/m", "property": "electric field gradients and quadrupole couplings", "method": {"name": "r²SCAN+U (U = 1 eV on Np)", "program": "dft", "known_error": "In our tests on 74 crystals, none a known magnet or with a U, 83 quadrupole couplings lay typically 10% from the measured ones, but small ones can be far off, and in four salts with nearly degenerate d orbitals Fe's Mössbauer splittings were mostly 1.6 to 3 times too large."}, "notes": ["The gradients are for atoms at rest. Vzz is the tensor's principal value of largest size. A site's number counts its element's sites in the structure's order.", "Spin–orbit coupling is left out, which can move the gradients at and beside Np. In our tests it moved some heavy elements' by next to nothing, and Bi's in Bi₂Se₃ by over half.", "We haven't compared a gradient at Fr with measurement, so the known error doesn't cover it.", "The gradients are those of the magnetic state, whose order, uneven filling of the orbitals or slight distortion can give a site a gradient or an asymmetry that the structure's symmetry forbids. Where it makes a site's atoms differ, the largest is given.", "The remaining notes are on the crystal's structure and ground state.", "Nearly all the compounds of Fr from which the hull is built are copies of like elements' compounds, so a missing competing phase is likelier than usual.", "The ground state's moments on neptunium are the spins alone, without the orbital moments that spin–orbit coupling brings. The real moments on neptunium, and their order, may be quite different, or they may vanish.", "With spin–orbit coupling a gap in r²SCAN+U is usually too narrow, so it needn't be nearer the real one than the gap without.", "r²SCAN+U can choose the wrong magnetic order, or give one to a crystal that really has none."], "caution": "The crystal's structure or ground state is in some doubt; see the notes after the results.", "structure": {"cell": {"a": 10.394, "c": 6.893}, "sites": [["Fr", "8h", 0.1966, 0.4046, 0], ["Np", "2a", 0, 0, 0], ["F", "4d", 0, 0.5, 0.25], ["F", "16i", 0.0783, 0.1473, 0.1776]], "relaxed_in": "r²SCAN+U (U = 1 eV on Np)", "starting_structure": "a guess, made by putting other elements into another crystal's structure, with its cell estimated from like compounds, by learned potentials and a fit to DFT's volumes"}, "values": {"sites": {"Fr": {"Vzz_1e21_V_per_m2": 16.7, "asymmetry": 0.31}, "Np": {"Vzz_1e21_V_per_m2": null}, "F1": {"Vzz_1e21_V_per_m2": -0.49, "asymmetry": 0.0, "Vzz_axis": "along c"}, "F2": {"Vzz_1e21_V_per_m2": 9.77, "asymmetry": 0.17, "Vzz_axis": "towards a neighbouring Np"}}}, "ground_state": {"method": "r²SCAN+U", "program": "dft", "energy_above_hull_meV_per_atom": 0, "magnetic_order": "ferromagnetic", "kind_of_order_is_decided_in_this_method": false}, "notes_on_the_results": {"notes": ["In 10²¹ V/m², Vzz comes out as +4.79 (asymmetry 0.00) at Np. That isn't given as a value, since the f shell may be partly filled, and this calculation can't be relied on for which of its orbitals are filled.", "By Löwdin's projections, F1's p orbital along the axis of Vzz holds 1.95 electrons, and the two across it 1.95 each on average; F2's p orbital along the axis of Vzz holds 1.74 electrons, and the two across it 1.88 each on average. These counts move charge from anions to cations, so they compare only between sites with like neighbours, and to about 0.03 electron. In our tests an imbalance of under 0.2 electron followed the gradient poorly.", "The remaining notes are on the crystal's structure and ground state.", "The magnetic order is undecided, since the lowest states are too close to rank with confidence.", "The electrons with a U may settle in several states, and this is the lowest that a search found in this cell."]}, "run_times": {"this_property": ["r²SCAN+U single point with electric field gradients (15 atoms, 108 k-points, spin-polarised): 30 s on 16 vCPUs (AMD EPYC).", "r²SCAN+U single point (15 atoms, 108 k-points, spin-polarised): 36 s on 16 vCPUs (Intel Xeon).", "Together these used 18 vCPU-minutes."]}}